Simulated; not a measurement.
{"formula": "SmFe4P12", "space_group": "Im-3", "property": "phonon-limited electrical resistivity", "method": {"name": "An attempt at harmonic phonons and their coupling to the electrons by linear response in r²SCAN, without spin–orbit coupling, and then at the Boltzmann equation, whose result our own script scales to the converged plasma energy", "program": "our DFT code"}, "notes": ["Our DFT code relaxed the crystal again in r²SCAN, where its volume is the same. Linear response gave its harmonic phonons and their coupling to the electrons, on a mesh that stands for a supercell 13 Å wide. The electrons' smearing of 0.4 eV, with which the phonons were calculated, can hide a weak charge-density wave. For the sums over the Fermi surface, the phonons and their coupling were interpolated onto a much denser mesh.", "The remaining notes are on the crystal's structure and ground state.", "Sm is calculated as trivalent, with its 4f electrons held in the core, so their moment and levels are left out. Its PAW file is pslibrary's, regenerated with an added f projector that was set by agreement with VASP.", "r²SCAN puts the magnetic metals Cr, Fe and Co too low in energy beside many of their compounds, so one that has been made can seem unstable, most of all where that element is among its competing phases."], "caution": "Some of these results are doubtful; see the notes after them.", "structure": {"cell": {"a": 7.774}, "sites": [["Sm", "2a", 0, 0, 0], ["Fe", "8c", 0.25, 0.25, 0.25], ["P", "24g", 0, 0.1505, 0.3528]], "relaxed_in": "r²SCAN", "starting_structure": "a calculated one from the Materials Project"}, "values": {"resistivity_300K_microohm_cm": null}, "ground_state": {"method": "r²SCAN", "program": "our DFT code", "energy_above_hull_meV_per_atom": 17, "magnetic_order_without_4f_moments": "none"}, "notes_on_the_results": {"notes": ["No value is given. Its Fermi surface has features that are too fine for the mesh. There were 2 runs, in which the phonons' mesh, the k-points and the Fermi surface's mesh stood for supercells of the following widths. At 13, 27 and 81 Å, the Fermi surface wasn't well resolved, and λ was 1.01. At 13, 27 and 108 Å, the same happened. No larger mesh was tried, by our limits on a calculation's memory and time.", "The run's numbers follow all the same. They may be far off.", "By the Boltzmann equation, phonons give a perfect crystal 219 μΩ cm at 300 K.", "Carriers, in r²SCAN: a plasma energy of 1.62 eV, 0.59 states per eV per atom at the Fermi level, and a root mean square speed of 0.15 × 10⁶ m/s. The density of states is averaged over much less than 0.1 eV, and a mean over that range differs from it.", "Scattering: λ = 1.01, and λ_tr = 0.96 with each collision counted by how much it turns the current. Half of λ_tr comes from phonons under 30.6 meV. The lifetime, by Drude's formula, is 8.54 fs.", "In μΩ cm, the resistivity is 1207 λ_tr over the square of the plasma energy in eV, times 0.86 for how fully 300 K excites the phonons, and times 0.57 for the rest: the current favours the states that scatter least, and the bands change within kT of the Fermi level. With only the temperature and the phonons' excitation changed, as in Ziman's formula, it rises by 0.427% per K at 300 K, and falls to 15.0 μΩ cm at 77 K, where that formula errs high. Half of the resistivity at 77 K comes from phonons under 25.5 meV.", "The mean free path, weighted by the current, is 2.66 nm. That is so short that a real crystal's resistivity would begin to saturate, below this value. A square wire 8 nm wide along an edge of the cubic cell would have 259 μΩ cm, if its walls scatter every electron diffusely. Wires in other directions may differ: in our two tests on cubic metals, they gave up to 7% more in NiAl, and about twice as much in ReO₃.", "By Drude's formula, the resistivity is scaled from the plasma energy on the Fermi surface's mesh to the converged one. The mean free path isn't scaled, and its change with the mesh isn't given. With an eighth of the points on the mesh for the Fermi surface, the resistivity comes out within 1%, and the wire's differs by under 1%. The density of states on the mesh for the Fermi surface is 16% above the converged one, so λ is probably about as much too high. The figure that is given for the states at the Fermi level is the converged one, and not the mesh's. These numbers are from the run at 13, 27 and 108 Å.", "The Fermi level lies on a narrow peak, where the density of states is 33% above its mean over about 0.2 eV either way. The smeared phonons don't feel that peak, and scattering would wash it out, so λ may be too high. Spin fluctuations are left out, and if they are strong here they would add to the resistivity. The 4f moments of Sm, which would scatter the carriers too, are left out."], "on_the_method": {"known_error": "In our tests it gave 0.35 to 1.6 times the measured resistivities of 37 compounds, and typically 0.85 times, but no crystal in those tests has 4f moments. Those runs had passed the checks that this one failed."}}, "run_times": {"this_property": ["Our DFT code, r²SCAN single point, 2 runs (17 atoms): 8 s (4×4×4 k-mesh) and 25 s (8×8×8 k-mesh) on 4 vCPUs (Intel Xeon).", "Our DFT code, r²SCAN relaxation (17 atoms, 6×6×6 k-mesh, 3 steps): 10 s on 16 vCPUs (Intel Xeon).", "Our DFT code, r²SCAN DFPT electron–phonon coupling with its ground state, Boltzmann resistivity and Eliashberg equations, 2 runs (17 atoms, 4×4×4 k-mesh, 2×2×2 q-mesh): 23 min (12×12×12 fine k- and q-mesh) and 23 min (16×16×16 fine k- and q-mesh) on 60 vCPUs (Intel Xeon).", "Together these used 47 vCPU-hours."]}}